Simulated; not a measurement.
{"formula": "C13H9FO3", "space_group": "P-1", "property": "refractive index and optical absorption", "method": {"name": "r²SCAN+rVV10 by independent particles, moved to HSE06's gap, without excitons, local fields, phonons or spin–orbit coupling", "program": "dft", "known_error": "In our tests on three crystals of molecules or rare-gas atoms the refractive index was 6 to 9% too high, partly because their relaxed cells are denser than the measured ones."}, "notes": ["Local fields, which are strong in a molecule or a molecular ion, would lower the index most along its bonds, and can halve the birefringence, though they hardly changed a carbonate's.", "The onsets rest on HSE06's gap, which is too narrow in such crystals, and leave out excitons, which lower a real edge and so take back much of that error, or reverse it. In our two tests, that gap lay 0.3 and 0.4 eV above the measured edge of absorption.", "Coordinates of k are in the reciprocal axes of the conventional cell.", "The remaining notes are on the crystal's structure and ground state.", "In a crystal of molecules, the gap in r²SCAN+rVV10 was typically 35 to 45% narrower than by G₀W₀ in our tests."], "structure": {"cell": {"a": 5.707, "b": 7.746, "c": 11.906, "alpha": 91.19, "beta": 97.84, "gamma": 104.77}, "sites": [["C", "2i", 0.014, 0.3426, 0.3224], ["C", "2i", 0.0919, 0.6543, 0.2864], ["C", "2i", 0.0973, 0.3295, 0.6548], ["C", "2i", 0.1497, 0.4906, 0.2756], ["C", "2i", 0.1815, 0.6444, 0.6216], ["C", "2i", 0.2291, 0.6969, 0.0554], ["C", "2i", 0.2346, 0.4789, 0.6104], ["C", "2i", 0.2789, 0.1134, 0.9237], ["C", "2i", 0.3196, 0.8015, 0.57], ["C", "2i", 0.3474, 0.7945, 0.1557], ["C", "2i", 0.3585, 0.6912, 0.9653], ["C", "2i", 0.3979, 0.2136, 0.0219], ["C", "2i", 0.4093, 0.1095, 0.8337], ["H", "2i", 0.0612, 0.2161, 0.3169], ["H", "2i", 0.0365, 0.6284, 0.0479], ["H", "2i", 0.0889, 0.039, 0.9171], ["H", "2i", 0.1316, 0.1996, 0.6434], ["H", "2i", 0.2998, 0.4798, 0.2319], ["H", "2i", 0.2716, 0.6186, 0.8854], ["H", "2i", 0.3239, 0.0321, 0.7553], ["H", "2i", 0.3817, 0.4661, 0.5652], ["H", "2i", 0.4075, 0.1091, 0.5104], ["O", "2i", 0.2205, 0.8078, 0.2454], ["O", "2i", 0.2626, 0.9454, 0.5692], ["O", "2i", 0.4927, 0.2224, 0.4755], ["F", "2i", 0.2723, 0.2164, 0.1104]], "relaxed_in": "r²SCAN+rVV10", "starting_structure": "a measured one from the Crystallography Open Database"}, "values": {"refractive_index_at_long_wavelengths": 1.79, "electronic_permittivity": 3.19, "refractive_index_at_589_nm": 1.84, "refractive_index_at_589_nm_by_polarisation": {"at 49° from c": 1.63, "at 28° from b": 1.82, "at 48° from a": 2.06}, "birefringence_at_long_wavelengths": 0.362, "birefringence_at_589_nm": 0.423, "abbe_number": 18, "onset_of_direct_absorption_at_1_per_μm_eV": 4.13, "onset_above_band_gap_eV": 0.11, "onset_of_direct_absorption_at_10_per_μm_eV": 4.15, "direct_absorption_at_589_nm_per_μm": 0, "efficiency_of_an_ideal_solar_cell_0.5_μm_thick_by_direct_absorption_percent": 0.0}, "ground_state": {"method": "r²SCAN+rVV10", "program": "dft", "energy_above_hull_meV_per_atom": 236, "magnetic_order": "none"}, "notes_on_the_results": {"notes": ["Every transition is moved up by 0.79 eV, which makes the least direct gap 4.13 eV, as in HSE06. The band gap in HSE06 is 4.02 eV, and without phonons nothing is absorbed between the two.", "The transition across r²SCAN+rVV10's least direct gap, at the zone-boundary point k = (0.5, 0, −0.5), is forbidden or nearly so: its Kane energy 2|p|²/m is under 0.01 eV. The first transition at that point whose mean Kane energy is 1 eV or more lies 0.14 eV higher. But absorption is strong just above that gap, so the transition across the least direct gap doesn't describe the edge.", "Some polarisation reaches 1 per μm at 4.13 eV, and at 4.33 eV all of them do, a spread of 0.20 eV. The first polarisation lies at 46° from b and the last at 44° from c, 89° apart.", "Up to 11 eV, the mean ε₂, smoothed by 0.1 eV, has 5 peaks, of which the lowest in energy and the most prominent are 3.5 at 4.4 eV, 4.5 at 5.7 eV, 3.5 at 6.6 eV and 0.98 at 8.2 eV."]}, "run_times": {"this_property": ["HSE06 single point with band energies (52 atoms, 12 k-points, bands at 6 k-points): 20 s on 16 vCPUs (AMD EPYC).", "r²SCAN+rVV10 single point with independent-particle optics (52 atoms, 40 k-points, 20-point k-mesh for the optics, 210 bands, k·p interpolation between the k-points): 49 s on 16 vCPUs (Intel Xeon).", "r²SCAN+rVV10 single point with independent-particle optics (52 atoms, 40 k-points, 1 k-point for the optics, 73 empty bands): 24 s on 16 vCPUs (AMD EPYC).", "Together these used 25 vCPU-minutes."]}}